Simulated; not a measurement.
{"formula": "Sr2LaPuO6", "space_group": "P2_1/c", "property": "magnetic ground state among collinear orders", "method": {"name": "r²SCAN", "program": "dft", "known_error": "On compounds of Ce, Yb and the actinides in our tests, it told rightly whether a magnet has a net moment or is an antiferromagnet in 29 of 41, and gave moments to 30 of 43 that have no magnetic order."}, "notes": ["The moments are spins alone, and a site's is that within a sphere whose radius is about 0.4 of its atom's shortest bond.", "The values with spin–orbit coupling rest on a further run, with no atom moved and the spins started along c. All the others leave it out. A small change in an actinide's spin doesn't show that the coupling matters little.", "A partly filled 5f shell has several states in r²SCAN, and a calculation can end in one that is up to 0.1 eV per atom above the lowest, with another gap and another ranking of the magnetic orders.", "The moments on plutonium are the spins alone, without the orbital moment, which opposes the spin and is usually as large or larger. The real moments on plutonium, and their order, may be quite different, or they may vanish.", "r²SCAN puts the filled 5f levels of plutonium too high and the empty ones too low, so the real gap may be much wider than r²SCAN's, as it was by 1.5 to 2 eV in our tests of three dioxides."], "caution": "Some of these results are doubtful; see the notes after them.", "values": {"magnetic_order": "antiferromagnetic", "kind_of_order_is_decided_in_this_method": true, "net_moment_μB_per_formula_unit": 0.0, "site_moments_μB": {"Pu": [2.75, -2.75]}, "with_spin_orbit": {"sizes_of_spin_moments_μB": {"Pu": 2.56}}, "without_it_on_the_same_k_points": {"sizes_of_spin_moments_μB": {"Pu": 2.75}}, "list_of_orders": [{"order": "the ground state's order (spins opposed in all of the Pu–Pu pairs at 6.02 Å, half at 6.12 Å and none at 6.22 Å)", "energy_meV_per_magnetic_atom": -0.9}, {"order": "spins opposed in none of the Pu–Pu pairs at 6.02 Å, half at 6.12 Å and all at 6.22 Å", "energy_meV_per_magnetic_atom": -0.5}, {"order": "spins opposed in none of the Pu–Pu pairs at 6.02 Å, half at 6.12 Å and none at 6.22 Å", "energy_meV_per_magnetic_atom": -0.2}, {"order": "parallel spins", "energy_meV_per_magnetic_atom": 0}]}, "structure": {"cell": {"a": 6.023, "b": 6.216, "c": 10.526, "beta": 124.82}, "sites": [["Sr", "4e", 0.2613, 0.0485, 0.7469], ["La", "2a", 0, 0, 0], ["Pu", "2d", 0.5, 0, 0.5], ["O", "4e", 0.1532, 0.0525, 0.2665], ["O", "4e", 0.2683, 0.6864, 0.0546], ["O", "4e", 0.3837, 0.2171, 0.0678]], "relaxed_in": "r²SCAN", "starting_structure": "a calculated one from the Alexandria database"}, "ground_state": {"method": "r²SCAN", "program": "dft", "energy_above_hull_meV_per_atom": 5}, "notes_on_the_results": {"notes": ["By their coarse meshes of k-points, the list's energies can be several meV off.", "Spins are opposed in all of the Pu–Pu pairs at 6.02 Å and in half at 6.12 Å. The spins form alternating (100) layers, 4.9 Å apart. With its spins parallel, the net moment is 3.00 μB per formula unit, which counts the spin outside the spheres too.", "This is the lowest state found from nine collinear starts. The list's distances and energies, per Pu, are from rougher runs with fewer k-points, on the structure relaxed from parallel spins. With the full k-points, and relaxed only where that promised a gain, this state lies 1.0 meV per Pu below parallel spins. Relaxing this order promised next to no gain, so its structure is the one to which the parallel start relaxed. The list leaves out further states, from +0.1 up."]}}